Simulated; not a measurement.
{"formula": "Ra3CoTa2O9", "space_group": "P-3m1", "property": "orbital make-up of the electronic states", "method": {"name": "r²SCAN+U (U = 2.3 eV on Co), with Löwdin's projections of the states", "program": "our DFT code", "known_error": "In our tests on eleven compounds of Cr to Ni, VASP's U, which acts on other orbitals than our DFT code's, gave the d states 1 to 9 points more of the valence edge, in one made the lowest empty state another band's, and moved the d states' centre up by up to 0.4 eV and the anion's p down by up to 0.6 in the five where those were compared, while another choice of orbitals often changes a share by 10 to 60% of itself."}, "notes": ["Our DFT code projects the states on free atoms' orbitals, made orthogonal by Löwdin's method, and our own script averages over energy, so counts and shares are approximate.", "A shell's centre is the mean energy of the middle 80% of its filled states, over all its element's atoms, and its marks are the means around their 10% and 90% points. Its count includes its share of the bonds, so a formally empty shell has one too.", "What a shell has below the lowest energy that is counted, as in the 2s bands of N, O and F, is left out, so its count can be short.", "Energies are from the valence-band top, and states are counted down to −12 eV. A shell may have gaps between its marks, so its centre is a mean and needn't be a level. Weight in a distant band can pull a mark far out, and the centre too.", "The U lowers the filled states of the shell that it acts on and raises the empty ones, so these figures depend on its size.", "The shares of the highest filled and the lowest empty state are means over any states that are degenerate with them. Those within 0.3 eV can differ, since a flatter band nearby can outweigh that state.", "The rest of the states lies in shells that aren't named, such as most elements' outer s, or in no orbital, as between the atoms. Most metals' empty p shells aren't projected on, so their neighbours' counts and shares take in part of that weight.", "The empty d shell of Ra is projected on for the shares, and not for the counts.", "The d shell of Ra is wide enough to take in part of the neighbours' states, so its weight in the filled states can be too high.", "These states are calculated without spin–orbit coupling, which would split Ta 5d.", "The remaining notes are on the crystal's structure and ground state.", "Nearly all the compounds of Ra from which the hull is built are copies of like elements' compounds, so a missing competing phase is likelier than usual.", "In our tests on oxides, the gap in r²SCAN with a U missed measured ones by 0.5 eV on average, and was about as often too wide as too narrow.", "r²SCAN+U can choose the wrong magnetic order, or give one to a crystal that really has none."], "caution": "The crystal's structure or ground state is in some doubt; see the notes after the results.", "structure": {"cell": {"a": 5.859, "c": 7.212}, "sites": [["Ra", "1a", 0, 0, 0], ["Ra", "2d", "1/3", "2/3", 0.338], ["Co", "1b", 0, 0, 0.5], ["Ta", "2d", "1/3", "2/3", 0.8256], ["O", "3e", 0.5, 0, 0], ["O", "6i", 0.1741, 0.8259, 0.6783]], "relaxed_in": "r²SCAN+U (U = 2.3 eV on Co)", "starting_structure": "a guess, made by putting other elements into another crystal's structure, with its cell estimated from like compounds, by learned potentials and a fit to DFT's volumes"}, "values": {"filled_shells": {"Co 3d": {"electrons_per_atom": 7.2, "centre_eV": -2.59, "lower_mark_eV": -4.9, "upper_mark_eV": -0.2}, "Ta 5d": {"electrons_per_atom": 2.5, "centre_eV": -3.47, "lower_mark_eV": -5.9, "upper_mark_eV": -2.1}, "O 2p": {"electrons_per_atom": 5.1, "centre_eV": -2.14, "lower_mark_eV": -4.5, "upper_mark_eV": -0.6}}, "shares_within_0.3_eV_of_the_valence_band_top_percent": {"Co 3d": 53, "O 2p": 43, "Ra 6d": 1, "Ta 5d": 1, "the rest": 2}, "shares_within_0.3_eV_of_the_conduction_band_bottom_percent": {"Co 3d": 71, "Ta 5d": 20, "O 2p": 5, "Ra 6d": 2, "the rest": 2}, "shares_of_the_highest_filled_state_percent": {"Co 3d": 51, "O 2p": 45, "Ra 6d": 2, "the rest": 1}, "shares_of_the_lowest_empty_state_percent": {"Co 3d": 56, "Ta 5d": 32, "O 2p": 5, "Ra 6d": 5, "the rest": 3}}, "ground_state": {"method": "r²SCAN+U", "program": "our DFT code", "energy_above_hull_meV_per_atom": 0, "magnetic_order": "antiferromagnetic", "kind_of_order_is_decided_in_this_method": false}, "notes_on_the_results": {"notes": ["The remaining notes are on the crystal's structure and ground state.", "The magnetic order is undecided, since the lowest states are too close to rank with confidence.", "The gap depends on the order: in r²SCAN+U and on the same k-points, another state, with a net moment of 3.0 μB per formula unit, has a gap that is 0.28 eV narrower.", "The electrons with a U may settle in several states, and this is the lowest that a search found in this cell."]}, "run_times": {"this_property": ["Our DFT code, r²SCAN+U single point with density of states, 2 runs (30 atoms, 60 k-points, 480-point k-mesh for the density of states, spin-polarised): 3.2 to 4.4 min each on 16 vCPUs (Intel Xeon).", "Of these, the runs added for the analysis of the shells (methods run: r²SCAN+U) used 51 vCPU-minutes.", "Of these, the runs added for the analysis of the band edges (methods run: r²SCAN+U) used 70 vCPU-minutes.", "A calculation may also rest on runs that weren't added for it."]}}